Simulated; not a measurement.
{"formula": "NdRh2B2C", "space_group": "I4/mmm", "property": "vacancy", "of": {"defect": "B vacancy", "charge": 0}, "method": {"name": "r²SCAN supercell, relaxed in a fixed cell", "program": "our DFT code", "known_error": "In 25 pure metals the vacancy's energy was 0.3 eV from the measured one on average and up to 1.1 eV off; no alloy or metallic compound was checked, and of magnetic compounds only two oxides, whose O vacancies were 0.3 and 0.9 eV too high."}, "notes": ["It is in a supercell of 54 atoms that repeats every 9.6 Å.", "The 4f electrons of Nd are held in the core, so their moments are left out, and their number can't change beside a vacancy.", "In the compound the chemical potential of B is at most its element's, and wherever it is lower, the vacancy costs less by as much.", "The remaining notes are on the crystal's structure and ground state.", "Nd is calculated as trivalent, with its 4f electrons held in the core, so their moment and levels are left out. Its PAW file is pslibrary's, regenerated with an added f projector that was set by agreement with VASP."], "structure": {"cell": {"a": 3.842, "c": 10.289}, "sites": [["Nd", "2a", 0, 0, 0], ["Rh", "4d", 0, 0.5, 0.25], ["B", "4e", 0, 0, 0.3543], ["C", "2b", 0, 0, 0.5]], "relaxed_in": "r²SCAN", "starting_structure": "a calculated one from the Materials Project"}, "values": {"formation_energy_with_its_atom_put_in_its_element_eV": 1.03, "the_same_with_no_atom_moved_eV": 4.32, "element_as": "α-rhombohedral B (space group R-3m)", "change_of_net_moment_without_4f_moments_muB": 0.0}, "ground_state": {"method": "r²SCAN", "program": "our DFT code", "energy_above_hull_meV_per_atom": 0, "magnetic_order_without_4f_moments": "none"}, "notes_on_the_results": {"notes": ["Relaxing moves the nearest atom, C, by 1.02 Å inwards. That counts only the distance from the site, and the whole move is up to 1.98 Å. The distances that shorten by 0.4 Å or more, to under 3.6 Å, are 4 C–Rh from 3.21 to 1.99 Å, 1 B–Nd from 3.65 to 3.14 Å, 1 C–Nd from 5.14 to 3.18 Å and 4 B–C from 4.55 to 3.21 Å.", "A learned potential (PET-OMat) gave DFT its first guess, and found no other low minimum by pushing the atoms around this vacancy. From the undistorted crystal, DFT reached the same energy."]}, "run_times": {"this_property": ["The learned potential PET-OMat, relaxations of a supercell with a vacancy (53 atoms, 1 defect position): 61 s on 16 vCPUs (AMD EPYC).", "Our DFT code, r²SCAN relaxation in a fixed cell, 3 runs (3×3×3 k-mesh): from 29 s (53 atoms, 7 steps) to 55 s (53 atoms, 16 steps) on 16 vCPUs (Intel Xeon), summing to 1.9 min.", "Our DFT code, r²SCAN single point, 5 runs (53 atoms): from 32 s (3×3×3 k-mesh, spin-polarised) to 93 s (6×6×6 k-mesh) on 16 vCPUs (Intel Xeon), summing to 5.1 min.", "Our DFT code, r²SCAN single point, 3 runs: from 6 s (6 atoms, 243 k-points) to 27 s (53 atoms, 3×3×3 k-mesh) on 4 vCPUs, summing to 49 s.", "Together these used 2.2 vCPU-hours.", "Its runs, timed or not, include those on the perfect crystal, but not any shared ones behind its element's energy."]}}